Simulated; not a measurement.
{"formula": "Mg6PdSn2", "space_group": "P-62m", "property": "plasma frequency and Fermi velocity", "method": {"name": "r²SCAN", "program": "The DFT code and BoltzTraP2 26.3.1", "known_error": "In our tests on 28 metals, its plasma frequencies missed the measured ones by 13% in the median and were mostly too high, most of all in the magnets Fe and FeSn, at 1.7 and 2.6 times the measured."}, "notes": ["BoltzTraP2 interpolated the bands from 627 irreducible k-points. The sums over the Fermi surface are at 300 K, without spin–orbit coupling. The plasma frequency is Drude's, unscreened. All electrons are taken to have one mean free path λ, which isn't calculated. Correlations that make electrons heavier are left out."], "structure": {"cell": {"a": 7.951, "c": 3.505}, "sites": [["Mg", "3f", 0.3644, 0, 0], ["Mg", "3g", 0.7468, 0, 0.5], ["Pd", "1a", 0, 0, 0], ["Sn", "2d", "1/3", "2/3", 0.5]], "relaxed_in": "r²SCAN", "starting_structure": "a calculated one from the Open Quantum Materials Database"}, "values": {"plasma_frequency_eV": 5.01, "rms_fermi_velocity_1e5_m_per_s": 7.8, "resistivity_times_mean_free_path_1e-16_ohm_m2": 16.6, "lowest_plasma_frequency_eV": 3.7, "highest_plasma_frequency_eV": 6.93, "resistivity_times_mean_free_path_along_best_axis_1e-16_ohm_m2": 9.76, "resistivity_times_mean_free_path_along_worst_axis_1e-16_ohm_m2": 25.5}, "ground_state": {"method": "r²SCAN", "program": "dft", "energy_above_hull_meV_per_atom": 43, "magnetic_order": "none"}, "notes_on_the_results": {"notes": ["The plasma frequency is 3.70 eV in the ab plane and 6.93 along c, with a root mean square of 5.01. On their own k-mesh, these sums have 0.34 states per eV and atom at the Fermi level.", "The resistivity times λ is 25.5 × 10⁻¹⁶ Ω m² in the ab plane and 9.76 along c, with a harmonic mean of 16.6."]}, "run_times": {"this_property": ["r²SCAN single point with band energies (9 atoms, 275 k-points, bands at 49 k-points): 20 s on 4 vCPUs (AMD EPYC).", "r²SCAN single point with band energies, 6 runs (9 atoms, 275 k-points): from 12 s (bands at 120 k-points) to 23 s (bands at 627 k-points) on 16 vCPUs (AMD EPYC), summing to 91 s.", "BoltzTraP2, band interpolation and Boltzmann transport, 4 runs (9 atoms, 7 bands): from 10 s (266 irreducible k-points) to 15 s (627 irreducible k-points) on 4 vCPUs (Intel Xeon), summing to 53 s.", "Together these used 29 vCPU-minutes."]}}